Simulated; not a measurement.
{"formula": "NiO", "space_group": "Fm-3m", "property": "the band gap in LAK, TASK, mTASK or HLE17, semilocal stand-ins for a hybrid", "method": {"name": "a meta-GGA made for gaps, starting from the crystal as relaxed in r²SCAN+U (U = 2.4 eV on Ni)", "program": "VASP 6.6.1", "settings": {"functional": "HLE17"}, "run_in": "HLE17", "in_general": "Each meta-GGA is self-consistent on the ground state's structure and magnetic order, without spin–orbit coupling. In our tests against measured gaps, mean errors for s–p semiconductors and wide-gap insulators were: TASK +0.1 and −0.5 eV, mTASK +0.4 and +0.5, LAK −0.2 and −2.4, HLE17 −0.3 and −1.7, and r²SCAN −0.6 and −2.5. All were low for oxides with empty d shells, and TASK averaged −0.7 in oxides and fluorides. VASP gives the levels, and our own scripts find the band edges. Any check in GPAW calls Libxc through a wrapper of our own for LAK and HLE17, and makes some of its PAW files afresh.", "caveats": ["HLE17's authors scaled its exchange and correlation empirically, partly to match semiconductors' measured band gaps, and this crystal may have been among those used."]}, "values": {"band_gap_in_HLE17_in_eV": 2.22, "excess_of_the_least_direct_gap_over_the_band_gap_in_HLE17_in_eV": 0.25}, "structure": {"cell": {"a": 4.183}, "sites": [["Ni", "4a", 0, 0, 0], ["O", "4b", 0.5, 0.5, 0.5]], "relaxed_in": "r²SCAN+U (U = 2.4 eV on Ni)", "starting_structure": "a measured one from the Crystallography Open Database"}, "notes_on_the_results": {"notes": ["Band gap in HLE17, by VASP, on the structure and in the magnetic order that r²SCAN+U gave: 2.22 eV, indirect. The least direct gap is 2.47 eV. That is in the zone of the magnetic cell, which is twice as large as the crystal's primitive cell and folds its bands.", "Band gap in r²SCAN+U itself, by our DFT code in the ground state: 3.44 eV, indirect.", "Moments within atomic spheres in HLE17: Ni 1.57 μB (r²SCAN+U has 1.66)."]}, "run_times": {"this_calculation": ["VASP, HLE17 ground state and band-edge search, including its r²SCAN start (4 atoms, 256 k-points, spin-polarised): 2.9 min on 16 vCPUs (Intel Xeon)."]}}